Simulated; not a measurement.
{"formula": "Mg6Zn5Al", "space_group": "Cmmm", "property": "relaxed structure and formation energy", "method": {"name": "r²SCAN", "program": "dft", "known_error": "On alloys and other crystals with few anions or none in our tests, it missed measured formation enthalpies by 0.05 eV per atom and volumes by 1.5% on average. Its competing phases and elements may have used any of our builds. Put on one zero, their energies agreed within 0.13 meV per atom in nine of ten, but about one magnetic run in fifty ended in another state."}, "notes": ["The hull is built from a list of measured and predicted phases of these elements, in the same method. Most of those were relaxed by a learned potential and then loosely by DFT, which in a few left the potential's cell as it was.", "The states at the Fermi level are averaged over about 0.1 eV.", "A label such as Mg1 counts that element's sites, in the structure's order.", "The formation energy is relative to hcp Mg, hcp Zn and fcc Al.", "Our list of phases has no other structure of this formula, so none was compared."], "values": {"formation_energy_eV_per_atom": -0.041, "energy_above_hull_meV_per_atom": 69, "cohesive_energy_eV_per_atom": 1.81, "band_gap_eV": 0.0, "states_at_fermi_level_per_eV_per_atom": 0.31, "unenhanced_sommerfeld_coefficient_mJ_per_K2_per_mol_of_atoms": 0.74, "density_g_per_cm3": 3.91, "volume_Å3_per_atom": 17.7, "magnetic_order": "none", "dimensions_of_bonding": 3, "is_polar": false, "nearest_neighbours_Å": {"Mg–Zn": 2.78, "Mg–Al": 2.88}, "neighbours": {"Mg1": "6 Zn (2 at 2.78, 2 at 2.81 and 2 at 2.82 Å), 2 Al at 2.91 Å and 5 Mg (1 at 3.23 and 4 at 3.24 Å)", "Mg2": "7 Zn at 2.79 to 2.92 Å, 1 Al at 2.88 Å and 4 Mg (2 at 3.15 and 2 at 3.24 Å)", "Zn1": "8 Mg (4 at 2.78 and 4 at 2.88 Å) and 4 Zn at 3.23 Å", "Zn2": "8 Mg (2 at 2.79, 2 at 2.81 and 4 at 2.84 Å) and 4 Zn (2 at 3.17 and 2 at 3.23 Å)", "Zn3": "8 Mg (2 at 2.82, 4 at 2.85 and 2 at 2.92 Å) and 2 Al at 3.12 Å", "Al": "8 Mg (4 at 2.88 and 4 at 2.91 Å) and 4 Zn at 3.12 Å"}, "lowest_mixture_of_other_formulas": [{"formula": "Mg3Zn2Al", "space_group": "Fd-3m", "share_of_atoms": 0.5, "formation_energy_eV_per_atom": -0.094, "structure_is_by_analogy": true}, {"formula": "MgZn2", "space_group": "P6_3/mmc", "share_of_atoms": 0.375, "formation_energy_eV_per_atom": -0.165, "structure_is_from": "the Materials Project"}, {"formula": "Mg", "share_of_atoms": 0.125}], "energy_above_that_mixture_meV_per_atom": 69}, "structure": {"cell": {"a": 4.532, "b": 13.635, "c": 6.873}, "sites": [["Mg", "4k", 0, 0, 0.2351], ["Mg", "8n", 0, 0.3302, 0.2497], ["Zn", "2b", 0.5, 0, 0], ["Zn", "4i", 0, 0.1688, 0], ["Zn", "4j", 0, 0.1576, 0.5], ["Al", "2c", 0.5, 0, 0.5]], "relaxed_in": "r²SCAN", "before_relaxation": {"source": "a calculated one from the Alexandria database", "space_group": "Cmmm", "cell": {"a": 4.537, "b": 13.546, "c": 7.17}, "sites": [["Mg", "4k", 0, 0, 0.2361], ["Mg", "8n", 0, 0.3307, 0.2502], ["Zn", "2b", 0.5, 0, 0], ["Zn", "4i", 0, 0.1687, 0], ["Zn", "4j", 0, 0.1578, 0.5], ["Al", "2c", 0.5, 0, 0.5]]}}, "notes_on_the_results": {"notes": ["DFT reaches this structure both by itself and after a learned potential has taken the relaxation's first steps. No distortion of lower symmetry was looked for, except any that an order of spins or orbitals brings, so the crystal may be unstable against one.", "No lower state came from starting with parallel spins."]}, "run_times": {"relaxation_and_ground_state": ["The learned potential PET-MAD, first guess at the structure, which DFT may not use (12 atoms): 21 s on 4 vCPUs (AMD EPYC).", "r²SCAN single point, 5 runs (12 atoms): from 9 s (144 k-points, light settings) to 16 s (48 k-points, spin-polarised) on 4 vCPUs (AMD EPYC), summing to 67 s.", "r²SCAN single point (12 atoms, 432 k-points): 9 s on 16 vCPUs (AMD EPYC).", "r²SCAN relaxation, 2 runs (12 atoms): 10 s (192 k-points, 7 steps) and 26 s (432 k-points, 10 steps) on 16 vCPUs (AMD EPYC).", "r²SCAN relaxation, 2 runs (12 atoms, 72 k-points): 11 s (2 steps) and 16 s (6 steps) on 4 vCPUs (AMD EPYC).", "r²SCAN single point with band energies (12 atoms, 192 k-points, bands at 188 k-points): 9 s on 16 vCPUs (AMD EPYC).", "Together these used 22 vCPU-minutes."]}}